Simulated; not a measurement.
{"formula": "Hf2TiAlN", "space_group": "P4/mmm", "property": "Bader charges", "method": {"name": "r²SCAN, with Bader's analysis of the density", "program": "our DFT code", "known_error": "In our tests on over 100 crystals, our DFT code's and VASP's mean charges of an element differed by 0.01 e in the median, and by about 0.3 e at most, in perchlorates, where our DFT code's match a calculation with all the electrons."}, "notes": ["A Bader charge is not an oxidation state: in a salt it's usually smaller, and in an alloy it also counts how the atoms share the space.", "Our own script averages the atoms' charges, and gives any maximum of the density on a bond between two like atoms of a non-metal or metalloid to those atoms.", "Electrons between the atoms, as in an electride, count as an atom's unless the density has a maximum there.", "The values leave out spin–orbit coupling."], "caution": "The crystal's structure or ground state is in some doubt; see the notes after the results.", "structure": {"cell": {"a": 4.448, "c": 4.016}, "sites": [["Hf", "2e", 0, 0.5, 0.5], ["Ti", "1a", 0, 0, 0], ["Al", "1c", 0.5, 0.5, 0], ["N", "1b", 0, 0, 0.5]], "relaxed_in": "r²SCAN", "starting_structure": "a calculated one from the Alexandria database"}, "values": {"mean_charges_e": {"Hf": 1.1, "Ti": 1.01, "Al": -1.13, "N": -2.08}, "mean_basin_volumes_Å3": {"Hf": 16.4, "Ti": 12.3, "Al": 22.8, "N": 11.5}}, "ground_state": {"method": "r²SCAN", "program": "our DFT code", "energy_above_hull_meV_per_atom": 110, "magnetic_order": "antiferromagnetic"}, "notes_on_the_results": {"notes": ["The remaining notes are on the crystal's structure and ground state.", "Only some starts reach its moments, and DFT often gives such a metal moments that the real one lacks, so this one's may not be real."]}, "run_times": {"this_property": ["Our DFT code, r²SCAN single point with Bader charges (10 atoms, 576 k-points, spin-polarised): 18 s on 16 vCPUs (AMD EPYC)."]}}